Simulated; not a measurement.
{"formula": "W3Ir2N", "space_group": "P4_132", "property": "optical response and colour of a metal", "method": {"name": "r²SCAN", "program": "dft", "known_error": "In our tests on 21 metals, its reflectance near 633 nm missed the measured one by 4 percentage points in the median, but by 19 to 28 in copper, TiN and AuAl₂, and in an earlier test by 38 in VN."}, "notes": ["The spectrum is that of independent particles, without local fields or spin–orbit coupling. The free electrons' damping isn't calculated, but taken as 0.1 eV. The transitions between bands are smeared by 0.1 eV, and their lifetimes, which would smooth peaks and dips, are left out.", "A reflectance is a flat surface's at normal incidence, and the colour is that of its mirror reflection in daylight. They and ε are means over polarisations. The film is free-standing and has that mean ε, and the sunlight is AM1.5G. The sphere is far smaller than the wavelength, and a value for a range is a mean over photon energy.", "The lowest plasmon is taken as the first energy at which ε₁ rises through zero with an ε₂ under 2, or under 5 if that zero is sharp."], "structure": {"cell": {"a": 6.829}, "sites": [["W", "12d", 0.125, 0.1994, 0.4494], ["Ir", "8c", 0.056, 0.056, 0.056], ["N", "4a", 0.375, 0.375, 0.375]], "relaxed_in": "r²SCAN", "starting_structure": "a guess, made by putting other elements into a known structure and scaling its cell"}, "values": {"unscreened_plasma_energy_of_free_electrons_eV": 2.64, "lowest_plasmon_eV": null, "interband_onset_eV": null, "reflectance_percent": {"450 nm": 60, "550 nm": 60, "633 nm": 60, "650 nm": 59}, "permittivity_at_633_nm": {"ε1": 9.2, "ε2": 36}, "interband_ε2": {"0.5 eV": 100, "0.75 eV": 55, "1 eV": 51, "1.25 eV": 50, "1.5 eV": 38, "2 eV": 37, "3 eV": 26, "5 eV": 12}, "colour_CIELAB": {"L*": 82, "a*": 0, "b*": 0, "C*": 0}, "sunlight_absorbed_by_an_opaque_piece_percent": 37, "daylight_through_a_10_nm_film_percent": 12, "absorption_of_a_small_sphere_in_water_um2_per_um3": {"400 to 700 nm": 8.3, "700 to 1350 nm": 3.2}, "mean_interband_ε2_from_800_to_2500_nm": 53}, "ground_state": {"method": "r²SCAN", "program": "dft", "energy_above_hull_meV_per_atom": 119, "magnetic_order": "none"}, "notes_on_the_results": {"notes": ["The mean ε₁ first rises through zero at 0.71 eV, but with an ε₂ of 57 that is too damped to count as a plasmon. The mean ε has no plasmon up to 24 eV.", "The mean ε₂ of the transitions between bands is already over 1 at 0.3 eV, the lowest energy that is looked at, so no onset is given.", "The absorption of a small sphere of it in water has no strong, clear peak between 0.5 and 5 eV, but rises to 43 μm² per μm³ by 5 eV. The sphere's plasmon needs ε₁ near −3.5 and a small ε₂."]}, "run_times": {"this_property": ["r²SCAN single point with independent-particle optics (24 atoms, 256 k-points, 364 bands, k·p interpolation between the k-points): 13 min on 4 vCPUs (Intel Xeon)."]}}